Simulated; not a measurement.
{"material": "amorphous Si₅₈Al₂₄Sr₁₁B₇ oxide", "nominal_atomic_percent": {"Al": 8.78, "B": 2.56, "O": 63.44, "Si": 21.21, "Sr": 4.02}, "how_its_cells_were_made": "The learned potential PET-MAD-S 1.6 cooled 6 melts of about 99 atoms (starting temperature 4100 to 4400 K) at 110 to 120 K/ps, with its pressure corrected to DFT's, to 45% of their starting temperature, and then to 300 K in a few ps. VASP, in r²SCAN+rVV10 without spin, then relaxed each glass's atoms and volume at 0 K. Springs kept the hot anions from pairing. So fast a quench leaves more disorder than a real glass has, and the composition may really crystallise or unmix.", "cell": "Number 2 of 6. One cell's values scatter about the glass's.", "atoms_in_the_cell": {"Al": 8, "B": 2, "O": 61, "Si": 21, "Sr": 4}, "structure": {"method": "A learned potential's quench, last relaxed in r²SCAN+rVV10 by our DFT code.", "cubic_cell_side_angstrom": 11.077, "positions_angstrom": {"Al": [[1.72, 9.16, 1.22], [4.92, 1.46, 10.01], [8.82, 6.54, 7.36], [9.74, 1.53, 5.51], [8.18, 0.72, 2.88], [0.18, 6.0, 5.86], [0.71, 1.08, 10.0], [1.4, 6.09, 8.57]], "B": [[2.27, 4.65, 4.32], [9.51, 2.61, 0.09]], "O": [[8.77, 8.57, 0.96], [9.35, 6.17, 0.14], [7.01, 1.96, 2.67], [2.3, 5.05, 9.68], [1.34, 2.59, 9.27], [5.17, 8.63, 4.52], [5.56, 8.82, 0.61], [1.24, 5.46, 4.57], [2.02, 0.56, 10.98], [4.62, 0.48, 0.37], [8.67, 0.38, 6.15], [3.16, 1.78, 2.08], [7.52, 10.57, 3.96], [2.36, 0.27, 7.39], [5.16, 2.72, 4.26], [0.68, 2.42, 2.55], [1.15, 7.87, 2.33], [4.84, 8.34, 7.25], [9.6, 1.53, 3.69], [4.69, 7.72, 9.62], [7.49, 4.15, 4.18], [5.73, 4.33, 2.29], [2.54, 7.27, 8.01], [2.47, 4.29, 2.96], [10.42, 1.72, 10.82], [2.86, 8.07, 0.37], [5.61, 4.23, 6.22], [9.44, 5.63, 5.67], [8.76, 3.26, 10.2], [4.76, 0.43, 8.57], [1.95, 3.57, 0.57], [4.76, 5.76, 8.04], [6.77, 9.68, 6.45], [9.02, 8.96, 5.53], [2.86, 10.28, 1.94], [0.38, 9.88, 6.39], [3.9, 2.87, 9.96], [4.05, 2.12, 6.61], [6.87, 4.07, 8.47], [9.37, 3.01, 1.42], [6.63, 4.7, 10.95], [9.15, 3.1, 5.96], [10.05, 4.08, 3.69], [7.15, 6.27, 7.03], [3.12, 4.15, 5.26], [10.46, 7.4, 7.01], [0.21, 1.41, 6.28], [7.27, 6.45, 1.73], [0.09, 0.21, 8.64], [10.21, 9.41, 3.0], [8.71, 7.71, 8.98], [0.74, 5.15, 7.27], [9.79, 6.83, 2.65], [0.13, 7.76, 4.78], [0.26, 6.78, 9.76], [6.53, 2.06, 10.17], [8.87, 0.02, 1.47], [4.44, 10.67, 6.03], [9.41, 5.41, 8.61], [0.13, 9.76, 0.64], [4.73, 6.29, 0.84]], "Si": [[5.23, 9.24, 5.95], [10.22, 2.78, 2.77], [2.45, 3.48, 10.03], [8.74, 7.0, 1.39], [2.12, 2.99, 2.07], [3.93, 0.61, 7.19], [4.46, 3.3, 5.61], [4.45, 7.79, 0.16], [6.09, 5.44, 1.18], [6.13, 5.11, 7.46], [7.96, 10.2, 5.49], [8.93, 4.29, 4.88], [9.72, 6.61, 9.68], [4.11, 7.23, 8.17], [9.8, 9.79, 1.43], [10.52, 8.66, 6.01], [0.77, 0.18, 7.19], [3.15, 0.52, 1.02], [10.87, 7.94, 3.18], [6.37, 3.27, 3.34], [7.14, 3.51, 9.97]], "Sr": [[6.66, 9.21, 9.26], [1.58, 5.99, 0.82], [5.33, 10.01, 2.66], [10.4, 3.3, 8.11]]}}, "density": {"method": "The volume that VASP's r²SCAN+rVV10 gave after the learned potential's quench.", "known_error": "It was 4% from the measured density (root mean square) in 45 oxide glasses and dense films.", "g_per_cm3": 2.63}, "thermal_conductivity": {"method": "Calculated by the harmonic theory of Allen and Feldman, in r²SCAN+rVV10 without spin, by our plane-wave PAW DFT code. That relaxed the cell's atoms again at its volume, to 0.003 eV/Å, and found its force constants by perturbation theory, at 500 eV and Γ. They were interpolated to 4×4×4 wavevectors, with the long-ranged forces of the Born charges. A mode's diffusivity sums its couplings to the others by the heat flux, and we gave that sum's delta function a Gaussian's standard deviation of 1.5 meV, which is four spacings of the lower half of the modes. The modes have Bose–Einstein statistics, and the structure is frozen at every temperature. Anharmonicity, the long free paths of sound waves, any electrons' heat and a film's interfaces are left out.", "known_error": "It usually reads low, and it failed its check on films. For about 55 bulk oxide glasses at room temperature, it gave a median 0.8 of the measured value, and 0.65 to 1.1 for eight in ten. About a quarter of those were measured as diffusivities, which we multiplied by our own heat capacities. For 19 oxide and nitride films the median was 0.8 too, but that range was 0.5 to 1.6, and it predicted the changes between one laboratory's films no better than assuming none. In–Zn and In–Ga–Zn oxides read 0.45 to 0.75, and no oxide of Hf or Zr could be checked. Other temperatures are nearly unchecked, and the cold values can be much lower still, as Si₃N₄'s was at 100 K.", "at_300_k_w_per_m_k": 0.874, "along_x_y_and_z_at_300_k_w_per_m_k": [0.888, 0.828, 0.907], "by_temperature_w_per_m_k": {"100 K": 0.448, "150 K": 0.615, "200 K": 0.73, "250 K": 0.813, "300 K": 0.874, "400 K": 0.958, "500 K": 1.01, "600 K": 1.04}}, "dielectric_response": {"method": "Perturbation theory in r²SCAN+rVV10 by our DFT code, on a shifted 2×2×2 mesh, with the ions' part from the harmonic modes at Γ. One soft mode can dominate that part in a cell.", "known_error": "These weren't themselves checked against measurements. In 356 oxide cells both constants were a median 2% above those of a method in VASP, whose static constant erred by about 25% against measured oxides. That one was 1.6 to 1.8 times too high for five of nine films with much La or Zr, and only 0.4 to 0.6 of the four highest measured constants, those of Nb₂O₅, SrTa₂O₆, LaLuO₃ and a bismuth borate.", "electronic_dielectric_constant": 2.34, "static_dielectric_constant": 7.44, "mean_born_charges_e": {"Al": 2.66, "B": 2.28, "O": -1.67, "Si": 3.15, "Sr": 2.42}}, "run_times": ["r²SCAN+rVV10 relaxation, perturbation theory with a field and Allen–Feldman sums in our DFT code (96 atoms): 482 s on 16 vCPUs (AMD EPYC)."]}